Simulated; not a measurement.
{"formula": "Ba2Co2F11", "space_group": "P3_2", "property": "band gap", "method": {"name": "HSE06, without phonons or spin–orbit coupling", "program": "dft", "known_error": "In our tests on 44 magnetic insulators of 3d metals, HSE06 missed the measured gap, mostly an edge of absorption, by 0.7 eV on average, and was usually too wide."}, "notes": ["The least direct gap is taken within one spin.", "Excitations within a partly filled d shell can absorb light far below this gap.", "The remaining notes are on the crystal's structure and ground state.", "r²SCAN+U can choose the wrong magnetic order, or give one to a crystal that really has none."], "caution": "The crystal's structure or ground state is in some doubt; see the notes after the results.", "values": {"band_gap_eV": 4.0, "gap_type": "indirect, but nearly direct", "valence_top_at": "Γ", "conduction_bottom_at": "L", "least_direct_gap_eV": 4.01, "least_direct_gap_at": "Γ", "sizes_of_the_largest_moments_within_atomic_spheres_μB": {"Co": 3.16, "F": 0.52}}, "structure": {"cell": {"a": 7.5, "c": 14.23}, "sites": [["Ba", "3a", 0.0215, 0.2261, 0], ["Ba", "3a", 0.496, 0.1677, 0.8293], ["Co", "3a", -0.0043, 0.7168, 0.9529], ["Co", "3a", 0.0828, 0.5348, 0.7715], ["F", "3a", -0.0192, 0.5491, 0.6524], ["F", "3a", 0.0382, 0.6126, 0.2356], ["F", "3a", 0.0196, 0.1412, 0.5623], ["F", "3a", 0.1647, 0.7908, 0.0657], ["F", "3a", 0.1697, 0.6171, 0.9113], ["F", "3a", 0.1983, 0.0302, 0.6791], ["F", "3a", 0.2273, 0.5494, 0.4232], ["F", "3a", 0.3843, 0.1003, 0.1648], ["F", "3a", 0.4003, 0.2931, 1.0175], ["F", "3a", 0.3831, 0.26, 0.4899], ["F", "3a", 0.553, 0.3862, 0.6728]], "relaxed_in": "r²SCAN+U (U = 2.3 eV on Co)", "starting_structure": "a calculated one from the Materials Project"}, "ground_state": {"method": "r²SCAN+U", "program": "dft", "energy_above_hull_meV_per_atom": 137, "band_gap_eV": 2.16, "magnetic_order": "ferrimagnetic"}, "notes_on_the_results": {"notes": ["Both edges belong to the minority spin.", "The remaining notes are on the crystal's structure and ground state.", "The crystal's relaxation moved far from the starting structure.", "Another structure of this formula, one from the Materials Project in space group P3_2 too but with its atoms arranged differently, lies 31 meV per atom below the crystal."]}, "run_times": {"this_property": ["HSE06 single point with band energies (45 atoms, 12 k-points, bands at 4 k-points, spin-polarised): 2.9 min on 32 vCPUs (AMD EPYC)."]}}